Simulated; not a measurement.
{"title": "Selective deposition: MoCl₅ [molybdenum pentachloride] on a layer of the inhibitor SiPh(OMe)₃ [trimethoxy(phenyl)silane] on amorphous Al₂O₃ with 7.2 OH per nm²", "layer": {"each_molecule_binds_by": "SiPh(OMe)₃ + H* → SiC₈H₁₁O₂* + CH₄O", "molecules_in_the_full_cell": 2, "molecules_per_nm2": 1.8, "note": "The layer is taken as given here, whether or not it would form and last at a process's temperature."}, "notation": "A star marks what is bound to the surface, and an inhibitor's group is written as its formula in square brackets.", "series": [{"series": "Selective deposition: MoCl₅ [molybdenum pentachloride] on a layer of SiPh(OMe)₃ [trimethoxy(phenyl)silane] on each surface", "what_changes": "the surface"}, {"series": "Selective deposition: each precursor on a layer of SiPh(OMe)₃ [trimethoxy(phenyl)silane] on amorphous Al₂O₃ with 7.2 OH per nm²", "what_changes": "the precursor"}, {"series": "Selective deposition: MoCl₅ [molybdenum pentachloride] on a layer of each inhibitor on amorphous Al₂O₃ with 7.2 OH per nm²", "what_changes": "the inhibitor"}], "method": {"slab": "The slab was cut from a glass that the learned potential PET-MAD-S 1.6 quenched from the melt, and that r²SCAN+rVV10 relaxed to zero stress. Its lower part is held, and carries three split water molecules. That potential placed the water, and annealed the slab, and r²SCAN+rVV10 then chose among several forms. Learned potentials proposed the layer's packing. For this record DFT relaxed all but the 52 held atoms of the slab's 153 (Al₃₆Si₂C₁₆H₃₄O₆₅), in a periodic cell of 10.36 by 10.70 Å at 90° (1.11 nm²) that is 30 Å high. Those atoms and that height are the full layer's.", "dft": "Plane-wave PAW DFT, with a cutoff of 540 eV (around which the plane waves fade out), the Γ point alone, Gaussian smearing of 0.01 eV and a dipole correction. Each gas is one molecule in a box, at the same cutoff. Structures were converged on r²SCAN+rVV10's own forces, to 0.05 eV/Å, or at worst 0.1, unless a doubt says otherwise, by our optimiser, in which a learned potential only chooses the next point. Each energy is then a single point with a search for lower electronic states, magnetic ones included. The values in HSE06-D3(BJ), optB88-vdW and rev-vdW-DF2 are such single points on r²SCAN+rVV10's structures, and not those methods' own minima or saddles.", "search": "The structures were proposed by the potential PET-MAD (PET-MAD-S 1.6, learned from r²SCAN without spin), with D3(BJ) added. For binding, the whole precursor was dropped on the layer from up to 32 starts, and the lowest were briefly annealed with the layer. A reaction's own start counts as bound too, unless the potential's way in to it has a hump that would hinder it. A lower start behind such a hump is noted, or listed as a reaction if it binds by over 1.8 eV. Each search's energies count from the lowest, in DFT, of a few forms of the layer alone, among them any lower one that it had itself made. These reactions were searched, unless a note says otherwise: up to three sorts with the face itself, at the roomiest places that the layer leaves, and the likeliest of a few sorts of attack on the inhibitor. For each, the precursor was lowered into the layer from up to 32 starts, held with its bonds half made, and annealed. The lowest structures were climbed to saddles, or scanned along those bonds. Where the top was low, the precursor was also drawn back out by stages, to look for a higher point on its way in. DFT then converged the best path's top and its products, but didn't follow the path between them. A saddle has a negative curvature in DFT along the reacting bonds, and may have soft unstable motions besides. Where none was reached, the top is a structure that springs held, without the springs' energy, which can lie above or below the true saddle. Where the way in has a top too, the values are for the one whose free energy at 500 K is estimated to be higher, and each rate takes whichever is higher by its own method and temperature. A second learned potential also annealed some of the best structures, and its structure is used where DFT found that clearly lower. Where that had lowered a saddle much, its products were also relaxed from there, and are given if they're clearly lower. A lower pose or path, or another reaction altogether, may exist.", "warnings": "The optimiser's points go through the program's interface for dynamics, which can warn of a trajectory's energy whenever the search jumps to an unrelated structure. A real change of electronic state at a given structure shows against its single point, and is then listed as a doubt.", "states": "All of these are r²SCAN+rVV10's, unless a key names another method. An atom's number is its place in the cell, and a bonded neighbour is any atom within about 1.3 times the sum of the covalent radii, which at a saddle can be a mere contact. Energies count from the surface before the step, with any arriving gas far away. Atoms' moments are Hirshfeld's. A slab's gap and edges are those of the whole thin slab at its k-points, surface states and underside included, so they aren't the material's own. The dipole is the whole cell's, and is positive where its positive end is on top. The room above a site is the mean distance to the inhibitors' nearest heavy atom from points 1.5, 3 and 4.5 Å above it, each counted up to 6 Å. Positions are those of the precursor and the atoms that hold it, with the vacuum along +z.", "rates": "Rates are by transition-state theory, from each named method's energies on r²SCAN+rVV10's structures, with a value for each temperature. The spread is the range of the methods' logarithms. rev-vdW-DF2 and optB88-vdW are close kin, so their agreement shows little. Gases are ideal, with their translation, rigid rotation, symmetry number and spin. Calculated vibrations are r²SCAN+rVV10's harmonic ones, of the whole molecule and of the surface's light atoms that it engages. A small imaginary one counts as real, and any under 50 cm⁻¹ is raised to that. Vibrations from the clean face are r²SCAN+rVV10's harmonic ones for the same sort of state without the inhibitor, so they leave out any entropy that crowding takes. Estimated vibrations come from a rule of ours, which turns a gas's rigid motions into soft vibrations and is fitted to calculated ones, so their prefactors are only typical ones. On 919 calculated states, most of them outside that fit, it misses the free energy's thermal part by 12% on average (about 13-fold in a rate at 280 °C), and by far more with bulky ligands, so it's shifted to match a like calculated state where there is one. Every site is taken to cover 0.2 nm², to match the calculated one, to ignore its neighbours and to trap each molecule that strikes it while it's empty. Desorption follows from that by detailed balance. “At once” marks a constant over kT/h, about 10¹³ s⁻¹, where this theory fails and no spread is given. A reaction's rate is how fast an unreacted site is converted for good, if that were its only reaction. A product can fall back until its by-product leaves, or until a further step uses it up, which is assumed to take a second. Only the time that a site spends unreacted is counted, so a rate can exceed that step's. The rate includes the wait for a molecule, so it can't exceed the collisions, and methods that all reach that limit may still differ on the barrier. Tunnelling, other conformers and a weakly bound molecule's free gliding are left out, so the spread isn't the whole error. These are single steps on an ideal face, and not rates of growth."}, "known_errors": ["This method's transition states missed our check against measurements: r²SCAN+rVV10 put 18 of 19, mostly of small molecules on silicon and metals, lower against the gas than experiments do, and was off by 0.38 eV on average (76% of their mean size, or 3.7 decades in a rate at 250 °C), and rev-vdW-DF2 by 0.30 eV (59%). A second check judged r²SCAN+rVV10's mean errors by pass marks that we fixed beforehand. Its measurements are mostly of small molecules, and its desorptions mostly of weakly bound ones, near 200 K. The 55 free-energy barriers to desorption from metals were 22% off, mostly too high, which passes, but is no better than guessing one value for all (rev-vdW-DF2 was 30% off, mostly too low, and misses). Without Au and Ag r²SCAN+rVV10's error is 32%, which would miss. The 31 on bare oxides and graphite were 18% off, which passes (rev-vdW-DF2 was 29% off, and misses). The 20 prefactors of desorption were 1.5 decades off, mostly too high, which only just passes, but is no better than guessing one value for all. The 16 free-energy barriers to a first reaction on metals were 26% off, mostly too low, which misses (rev-vdW-DF2 was 26% off, mostly too low, and misses). The 14 free-energy barriers to a layer's decomposition on metals were 51% off, mostly too high, which misses, and is no better than guessing one value for all (rev-vdW-DF2 was 50% off, and misses). The worst was four times too high, in a perfect layer that left its fragments no free site, and 3 more layers gave no value. The 10 chances that a precursor reacts at a collision were 4.2 decades off, too high in 8, which misses, and is no better than guessing one value for all (rev-vdW-DF2 was 4.0 decades off, too high in 8, and misses). About half of those references are our estimates from the dose that saturates a face, whereas the calculation is for its best site. The 12 chances that H₂ or CH₄ reacts at a collision with a metal were 1.6 decades off, too high in 12, which passes (rev-vdW-DF2 was 1.0 decades off, too high in 10, and passes). The 43 full layers' densities were 27% off, which misses. On metals the outcome was right for 42 of 43 molecules that react on heating, and 18 of 27 that leave whole, which misses. Another 5 of its slowest cases hadn't ended. No rate was checked for a precursor of Mo, Ru or Hf, on a native oxide, or for any precursor on a layer.", "The layer is one packing in a small periodic cell, on an ideal slab, and a missing molecule repeats in every cell. A real layer has a range of gaps, and boundaries and dirt, and can spread aside to make room. A co-reactant can also change it, as by hydrolysing a silane's remaining ligands. So these numbers don't say whether a real film grows. No barrier in a layer has been checked against a measurement.", "Forty cases on layers were searched again, from another seed and with twice the effort. In r²SCAN+rVV10, 76 bound states moved by 0.06 eV on average (5% of the binding), and three were lower by 0.2 to 0.9 eV. 126 reactions' tops moved by 0.15 eV (13% of their mean distance from the gas's level): 12 were lower by 0.2 to 1.3 eV, and 14 higher by 0.2 to 1.0. So the fastest rate at 250 °C moved over a hundredfold on 17 of 75 faces. Both searches share their potentials and their rules for sites, and can miss the same path.", "Outside the rates, energies are electronic ones, extrapolated to no smearing, with no zero-point, thermal or entropy terms and no spin–orbit coupling. They hold for this slab and coverage, and the slab's size wasn't varied for this case.", "These are calculated steps on ideal slabs, and no forecast of whether or where a film grows, even where the methods agree. A rule that we built on such steps called 22 of 50 published cases of selective deposition rightly (44%), where always saying “no selectivity” gets 25.", "The Al₂O₃ slab isn't in its lowest form. The values here count from the slab as it was prepared, unless they say otherwise."], "doubts": ["This is one patch of 1.1 nm² of one glass, whose sites differ from each other and from other patches'."], "on_the_full_layer": {"the_layer_alone": {"room_above_the_roomiest_site_Å": 3.1, "gap_eV": {"r²SCAN+rVV10": 4.17, "HSE06-D3(BJ)": 4.88}, "band_edges_from_the_vacuum_eV": {"r²SCAN+rVV10": {"highest_filled": -6.33, "lowest_empty": -2.16}, "HSE06-D3(BJ)": {"highest_filled": -6.81, "lowest_empty": -1.93}}, "dipole_e_Å": -0.27}, "reactions": [{"sort": "scission of its Mo–Cl bond", "equation": "MoCl₅ → MoCl₄* + Cl*"}, {"sort": "exchange of its Cl with the face's O–H", "equation": "O–H* + MoCl₅ → O–MoCl₄* + HCl"}, {"sort": "an attack across the Si–O bond that anchors the inhibitor", "equation": "O–[C₈H₁₁O₂Si]* + MoCl₅ → O–MoCl₄* + [C₈H₁₁O₂Si]Cl"}], "rates": {"celsius": [250, 400, 550], "gas_pressure_Pa": 10, "log10_collisions_with_a_site_per_second": [4.1, 4.1, 4.0], "the_whole_molecule": {"vibrations": "estimated", "entropy_of_adsorption_J_per_mol_K_at_400_C_and_1_bar": -198, "log10_share_of_sites_taken_if_it_did_not_react": {"r²SCAN+rVV10": [-4.3, -6.6, -8.0], "rev-vdW-DF2": [-6.5, -8.3, -9.4], "optB88-vdW": [-3.7, -6.1, -7.6], "HSE06-D3(BJ)": [-4.9, -7.0, -8.3], "spread": [2.8, 2.2, 1.8]}}, "reactions": [{"equation": "MoCl₅ → MoCl₄* + Cl*"}, {"equation": "O–H* + MoCl₅ → O–MoCl₄* + HCl"}, {"equation": "O–[C₈H₁₁O₂Si]* + MoCl₅ → O–MoCl₄* + [C₈H₁₁O₂Si]Cl, where the inhibitor's group is in square brackets", "vibrations": "calculated and estimated", "over_its_transition_state_from_the_bound_molecule": {"log10_prefactor_per_second_at_400_C": 13.5, "arrhenius_activation_energy_eV_at_400_C": {"r²SCAN+rVV10": 1.09, "rev-vdW-DF2": 1.06, "optB88-vdW": 1.11, "HSE06-D3(BJ)": 0.96}, "log10_rate_constant_per_second": {"r²SCAN+rVV10": [3.0, 5.3, 6.8], "rev-vdW-DF2": [3.3, 5.6, 7.0], "optB88-vdW": [2.8, 5.2, 6.7], "HSE06-D3(BJ)": [4.2, 6.2, 7.6], "spread": [1.4, 1.0, 0.9]}}, "log10_reverse_rate_constant_per_second": {"r²SCAN+rVV10": [1.9, 4.4, 6.0], "rev-vdW-DF2": [2.7, 5.0, 6.5], "optB88-vdW": [2.5, 4.9, 6.4], "HSE06-D3(BJ)": [0.5, 3.4, 5.2], "spread": [2.2, 1.6, 1.3]}, "desorption_of_its_by_product": {"log10_rate_constant_per_second": {"r²SCAN+rVV10": ["at once", "at once", "at once"], "rev-vdW-DF2": ["at once", "at once", "at once"], "optB88-vdW": [10.7, 12.7, "at once"], "HSE06-D3(BJ)": ["at once", "at once", "at once"]}}, "log10_chance_that_a_colliding_molecule_reacts_before_it_leaves": {"r²SCAN+rVV10": [-5.5, -5.3, -5.2], "rev-vdW-DF2": [-7.4, -6.8, -6.4], "optB88-vdW": [-5.0, -5.0, -4.9], "HSE06-D3(BJ)": [-4.8, -4.8, -4.8], "spread": [2.6, 2.0, 1.6]}, "log10_rate_per_site_per_second_if_it_were_the_only_reaction": {"r²SCAN+rVV10": [-1.3, -1.2, -1.2], "rev-vdW-DF2": [-3.2, -2.7, -2.4], "optB88-vdW": [-0.8, -0.9, -0.8], "HSE06-D3(BJ)": [-0.7, -0.8, -0.8], "spread": [2.5, 1.9, 1.6]}}]}}, "on_the_layer_with_one_molecule_missing": {"the_layer_alone": {"room_above_the_roomiest_site_Å": 4.2, "gap_eV": {"r²SCAN+rVV10": 4.6, "HSE06-D3(BJ)": 5.26}, "band_edges_from_the_vacuum_eV": {"r²SCAN+rVV10": {"highest_filled": -6.71, "lowest_empty": -2.11}, "HSE06-D3(BJ)": {"highest_filled": -7.14, "lowest_empty": -1.88}}, "dipole_e_Å": -0.24}, "binding": {"value": {"quantity": "adsorption energy of the whole precursor, which is negative where it binds", "eV": {"r²SCAN+rVV10": -1.67, "HSE06-D3(BJ)": -1.8, "optB88-vdW": -1.73, "rev-vdW-DF2": -1.45}, "agreement": "The slab's 4 methods with dispersion agree on the sign, and span 0.35 eV, or 21% of r²SCAN+rVV10's value."}, "held_by": "bonding of its Mo to the face's O and bonding of its Cl to the face's Al", "shortest_distances_Å": {"its Cl to the face's Al": 2.65, "its Mo to the face's O": 2.15}, "height_of_its_Mo_above_the_undisturbed_layer's_highest_heavy_atom_Å": -0.5, "bader_charge_of_the_bound_molecule_e": -0.17}, "reactions": [{"sort": "scission of its Mo–Cl bond", "equation": "MoCl₅ → MoCl₄* + Cl*", "outcome": "Its products didn't keep their bonds as DFT relaxed them."}, {"sort": "exchange of its Cl with the face's O–H", "equation": "O–H* + MoCl₅ → O–MoCl₄* + HCl", "outcome": "DFT converged a saddle, which in the learned potential leads from the whole precursor to the products. On the way in between the inhibitors, the potential found no hump that lay above both its own top of the reaction and a level 1.1 eV under the gas.", "values": [{"quantity": "energy of the saddle, from the layer and the gas apart", "eV": {"r²SCAN+rVV10": -1.02, "HSE06-D3(BJ)": -1.17, "optB88-vdW": -1.07, "rev-vdW-DF2": -0.8}, "agreement": "The slab's 4 methods with dispersion agree on the sign, and span 0.37 eV, or 36% of r²SCAN+rVV10's value."}, {"quantity": "barrier, from the bound precursor to the saddle", "eV": {"r²SCAN+rVV10": 0.65, "HSE06-D3(BJ)": 0.63, "optB88-vdW": 0.65, "rev-vdW-DF2": 0.65}, "agreement": "The slab's 4 methods with dispersion span 0.02 eV, or 3% of r²SCAN+rVV10's value."}, {"quantity": "that top less the same reaction's on the clean face, each from its own reactants apart, in its own cell and at its own best site, which needn't be the same one", "eV": {"r²SCAN+rVV10": 0.29, "HSE06-D3(BJ)": 0.27, "optB88-vdW": 0.16, "rev-vdW-DF2": 0.21}, "agreement": "The slab's 4 methods with dispersion agree on the sign, and span 0.13 eV, or 45% of r²SCAN+rVV10's value."}, {"quantity": "reaction energy with all the products on the surface, from the layer and the gas apart", "eV": {"r²SCAN+rVV10": -1.82, "HSE06-D3(BJ)": -2.18, "optB88-vdW": -1.88, "rev-vdW-DF2": -1.6}, "agreement": "The slab's 4 methods with dispersion agree on the sign, and span 0.58 eV, or 32% of r²SCAN+rVV10's value."}, {"quantity": "reaction energy with its last product in the gas, from the layer and the gas apart", "eV": {"r²SCAN+rVV10": -1.5, "HSE06-D3(BJ)": -1.86, "optB88-vdW": -1.54, "rev-vdW-DF2": -1.3}, "agreement": "The slab's 4 methods with dispersion agree on the sign, and span 0.56 eV, or 37% of r²SCAN+rVV10's value."}], "states": [{"state": "the reaction's top", "energy_eV": -1.02, "lengths_Å": {"H107–Cl134": 1.49, "Mo133–O106": 1.88, "O106–H107": 1.29, "Mo133–Cl134": 2.84}, "height_of_its_Mo_above_the_undisturbed_layer's_highest_heavy_atom_Å": -0.6, "other_changes_among_the_surface's_own_bonds": "O69–H108 formed, and O79–H108 parted", "bonded_neighbours_Å": {"O106": "Al75 1.87, Mo133 1.88", "H107": "Cl134 1.49", "Mo133": "O106 1.88, Cl137 2.23, Cl138 2.27, Cl136 2.29, Cl135 2.40, Cl134 2.84", "Cl134": "H107 1.49, Mo133 2.84"}, "bader_charges_e": {"O106": -1.22, "H107": 0.5, "Mo133": 2.2, "Cl134": -0.54}, "moments_muB": {"cell": 1.0, "Mo133": 0.8}, "gap_eV": {"r²SCAN+rVV10": 0.84, "HSE06-D3(BJ)": 1.99}, "dipole_e_Å": -0.74}, {"state": "the products on the surface", "energy_eV": -1.82, "lengths_Å": {"H107–Cl134": 1.31, "Mo133–O106": 1.74, "O106–H107": 6.8, "Mo133–Cl134": 6.84}, "height_of_its_Mo_above_the_undisturbed_layer's_highest_heavy_atom_Å": -0.7, "other_changes_among_the_surface's_own_bonds": "O69–H108 formed, and O79–H108 parted", "bonded_neighbours_Å": {"O106": "Mo133 1.74, Al75 1.85", "H107": "Cl134 1.31", "Mo133": "O106 1.74, Cl136 2.28, Cl135 2.32, Cl137 2.33, Cl138 2.34", "Cl134": "H107 1.31"}, "bader_charges_e": {"O106": -1.08, "H107": 0.38, "Mo133": 2.22, "Cl134": -0.42}, "moments_muB": {"cell": 1.0, "Mo133": 0.79}, "gap_eV": {"r²SCAN+rVV10": 1.43, "HSE06-D3(BJ)": 2.69}, "dipole_e_Å": -1.16}, {"state": "the surface without what leaves", "energy_eV": -1.5, "lengths_Å": {"Mo133–O106": 1.73}, "height_of_its_Mo_above_the_undisturbed_layer's_highest_heavy_atom_Å": -0.7, "other_changes_among_the_surface's_own_bonds": "O69–H108 formed, and O79–H108 parted", "bonded_neighbours_Å": {"O106": "Mo133 1.73, Al75 1.86", "Mo133": "O106 1.73, Cl136 2.29, Cl137 2.32, Cl138 2.33, Cl135 2.33"}, "bader_charges_e": {"O106": -1.08, "Mo133": 2.22}, "moments_muB": {"cell": 1.0, "Mo133": 0.79}, "gap_eV": {"r²SCAN+rVV10": 1.56, "HSE06-D3(BJ)": 2.82}, "dipole_e_Å": -0.87}], "positions_Å": {"the reaction's top": "Al75 9.11 2.52 15.67; O106 9.82 2.65 17.38; H107 9.41 1.64 18.08; Mo133 9.61 3.75 18.90; Cl134 8.79 1.05 19.29; Cl135 7.48 4.48 18.09; Cl136 11.58 3.12 19.89; Cl137 10.51 5.71 18.34; Cl138 8.70 3.99 20.96"}}, {"sort": "an attack across the Si–O bond that anchors the inhibitor", "equation": "O–[C₈H₁₁O₂Si]* + MoCl₅ → O–MoCl₄* + [C₈H₁₁O₂Si]Cl", "outcome": "DFT converged a saddle. On the way in between the inhibitors, the potential found no hump that lay above both its own top of the reaction and a level 1.1 eV under the gas.", "doubts": ["Some of these results are doubtful; see the notes after them."], "values": [{"quantity": "energy of the saddle, from the layer and the gas apart", "eV": {"r²SCAN+rVV10": -0.45, "HSE06-D3(BJ)": -0.49, "optB88-vdW": -0.49, "rev-vdW-DF2": -0.23}, "agreement": "The slab's 4 methods with dispersion agree on the sign, and span 0.26 eV, or 58% of r²SCAN+rVV10's value."}, {"quantity": "barrier, from the bound precursor to the saddle", "eV": {"r²SCAN+rVV10": 1.23, "HSE06-D3(BJ)": 1.31, "optB88-vdW": 1.23, "rev-vdW-DF2": 1.22}, "agreement": "The slab's 4 methods with dispersion span 0.09 eV, or 7% of r²SCAN+rVV10's value."}, {"quantity": "reaction energy with all the products on the surface, from the layer and the gas apart", "eV": {"r²SCAN+rVV10": -2.17, "HSE06-D3(BJ)": -2.34, "optB88-vdW": -2.25, "rev-vdW-DF2": -1.94}, "agreement": "The slab's 4 methods with dispersion agree on the sign, and span 0.40 eV, or 18% of r²SCAN+rVV10's value."}, {"quantity": "reaction energy with its last product in the gas, from the layer and the gas apart", "eV": {"r²SCAN+rVV10": -0.34, "HSE06-D3(BJ)": -0.44, "optB88-vdW": -0.18, "rev-vdW-DF2": -0.28}, "agreement": "The slab's 4 methods with dispersion agree on the sign, and span 0.26 eV, or 76% of r²SCAN+rVV10's value."}], "states": [{"state": "the reaction's top", "energy_eV": -0.45, "lengths_Å": {"Si111–Cl134": 2.46, "Mo133–O109": 1.82, "Si111–O109": 1.83, "Mo133–Cl134": 2.49}, "height_of_its_Mo_above_the_undisturbed_layer's_highest_heavy_atom_Å": -1.1, "other_changes_among_the_surface's_own_bonds": "Al73–O109 parted", "bonded_neighbours_Å": {"O109": "Mo133 1.82, Si111 1.83", "Si111": "O124 1.65, O129 1.67, O109 1.83, C117 1.89, Cl134 2.46", "Mo133": "O109 1.82, Cl136 2.27, Cl138 2.30, Cl135 2.36, Cl137 2.42, Cl134 2.49", "Cl134": "Si111 2.46, Mo133 2.49"}, "bader_charges_e": {"O109": -1.2, "Si111": 3.13, "Mo133": 2.22, "Cl134": -0.61}, "moments_muB": {"cell": 1.0, "Mo133": 0.82}, "gap_eV": {"r²SCAN+rVV10": 1.15, "HSE06-D3(BJ)": 2.04}, "dipole_e_Å": -0.72}, {"state": "the products on the surface", "energy_eV": -2.17, "lengths_Å": {"Si111–Cl134": 2.05, "Mo133–O109": 1.71, "Si111–O109": 5.45, "Mo133–Cl134": 5.08}, "height_of_its_Mo_above_the_undisturbed_layer's_highest_heavy_atom_Å": -1.2, "other_changes_among_the_surface's_own_bonds": "Al89–O124 formed", "bonded_neighbours_Å": {"O109": "Mo133 1.71, Al73 2.00", "Si111": "O129 1.62, O124 1.68, C117 1.83, Cl134 2.05", "Cl134": "Si111 2.05"}, "bader_charges_e": {"O109": -1.0, "Si111": 3.15, "Mo133": 2.2, "Cl134": -0.78}, "moments_muB": {"cell": 1.0, "Mo133": 0.79}, "gap_eV": {"r²SCAN+rVV10": 1.41, "HSE06-D3(BJ)": 2.68}, "dipole_e_Å": -0.43}, {"state": "the surface without what leaves", "energy_eV": -0.34, "lengths_Å": {"Mo133–O109": 1.71}, "height_of_its_Mo_above_the_undisturbed_layer's_highest_heavy_atom_Å": -1.3, "bonded_neighbours_Å": {"O109": "Mo133 1.71, Al73 2.00", "Mo133": "O109 1.71, Cl136 2.27, Cl138 2.29, Cl135 2.35, Cl137 2.38"}, "bader_charges_e": {"O109": -1.0, "Mo133": 2.21}, "moments_muB": {"cell": 1.0, "Mo133": 0.79}, "gap_eV": {"r²SCAN+rVV10": 1.44, "HSE06-D3(BJ)": 2.71}, "dipole_e_Å": -0.85}], "notes_on_the_results": {"doubts": ["Its saddle wasn't followed down to the reactants and the products."]}}], "rates": {"celsius": [250, 400, 550], "gas_pressure_Pa": 10, "log10_collisions_with_a_site_per_second": [4.1, 4.1, 4.0], "the_whole_molecule": {"vibrations": "estimated", "entropy_of_adsorption_J_per_mol_K_at_400_C_and_1_bar": -197, "desorption": {"log10_prefactor_per_second_at_400_C": 18.2, "arrhenius_activation_energy_eV_at_400_C": {"r²SCAN+rVV10": 1.66, "rev-vdW-DF2": 1.43, "optB88-vdW": 1.71, "HSE06-D3(BJ)": 1.78}, "log10_rate_constant_per_second": {"r²SCAN+rVV10": [2.2, 5.8, 8.0], "rev-vdW-DF2": [4.4, 7.5, 9.4], "optB88-vdW": [1.7, 5.4, 7.7], "HSE06-D3(BJ)": [1.0, 4.9, 7.3], "spread": [3.4, 2.6, 2.1]}}, "log10_share_of_sites_taken_if_it_did_not_react": {"r²SCAN+rVV10": [0.0, -1.7, -4.0], "rev-vdW-DF2": [-0.5, -3.4, -5.4], "optB88-vdW": [0.0, -1.3, -3.7], "HSE06-D3(BJ)": [0.0, -0.8, -3.2], "spread": [0.5, 2.6, 2.2]}}, "reactions": [{"equation": "O–H* + MoCl₅ → O–MoCl₄* + HCl", "vibrations": "calculated and from the clean face and estimated", "over_its_transition_state_from_the_bound_molecule": {"log10_prefactor_per_second_at_400_C": 13.2, "arrhenius_activation_energy_eV_at_400_C": {"r²SCAN+rVV10": 0.66, "rev-vdW-DF2": 0.65, "optB88-vdW": 0.66, "HSE06-D3(BJ)": 0.63}, "log10_rate_constant_per_second": {"r²SCAN+rVV10": [6.9, 8.3, 9.2], "rev-vdW-DF2": [7.0, 8.3, 9.2], "optB88-vdW": [6.9, 8.3, 9.2], "HSE06-D3(BJ)": [7.1, 8.5, 9.3], "spread": [0.2, 0.2, 0.1]}}, "log10_reverse_rate_constant_per_second": {"r²SCAN+rVV10": [4.6, 6.1, 7.1], "rev-vdW-DF2": [4.6, 6.1, 7.1], "optB88-vdW": [4.6, 6.1, 7.1], "HSE06-D3(BJ)": [2.6, 4.6, 5.8], "spread": [2.0, 1.5, 1.3]}, "desorption_of_its_by_product": {"log10_rate_constant_per_second": {"r²SCAN+rVV10": [12.7, "at once", "at once"], "rev-vdW-DF2": [12.8, "at once", "at once"], "optB88-vdW": [12.4, 13.0, "at once"], "HSE06-D3(BJ)": [12.7, "at once", "at once"], "spread": [0.4, null, null]}}, "log10_chance_that_a_colliding_molecule_reacts_before_it_leaves": {"r²SCAN+rVV10": [0.0, 0.0, 0.0], "rev-vdW-DF2": [0.0, -0.1, -0.4], "optB88-vdW": [0.0, 0.0, 0.0], "HSE06-D3(BJ)": [0.0, 0.0, 0.0], "spread": [0.0, 0.1, 0.4]}, "log10_rate_per_site_per_second_if_it_were_the_only_reaction": {"r²SCAN+rVV10": [4.1, 4.1, 4.0], "rev-vdW-DF2": [4.1, 4.0, 3.6], "optB88-vdW": [4.1, 4.1, 4.0], "HSE06-D3(BJ)": [4.1, 4.1, 4.0], "spread": [0.0, 0.1, 0.4]}}, {"equation": "O–[C₈H₁₁O₂Si]* + MoCl₅ → O–MoCl₄* + [C₈H₁₁O₂Si]Cl, where the inhibitor's group is in square brackets", "vibrations": "estimated", "over_its_transition_state_from_the_bound_molecule": {"log10_prefactor_per_second_at_400_C": 13.2, "log10_rate_constant_per_second": {"r²SCAN+rVV10": [0.8, 3.6, 5.3], "rev-vdW-DF2": [0.9, 3.7, 5.4], "optB88-vdW": [0.8, 3.5, 5.3], "HSE06-D3(BJ)": [0.1, 3.0, 4.9], "spread": [0.8, 0.7, 0.5]}}, "log10_rate_per_site_per_second_if_it_were_the_only_reaction": {"r²SCAN+rVV10": [0.8, 1.9, 1.4], "rev-vdW-DF2": [0.5, 0.2, 0.0], "optB88-vdW": [0.8, 2.2, 1.6], "HSE06-D3(BJ)": [0.1, 2.1, 1.6], "spread": [0.7, 2.0, 1.6]}}]}}, "run_times": ["annealing of the layer with the learned potential PET-MAD and D3(BJ), 2 runs (132 to 153 atoms): 362 to 459 s each on 16 vCPUs (Intel Xeon).", "search for the precursor's poses on the layer with the learned potential PET-MAD and D3(BJ), 2 runs (138 to 159 atoms): 879 to 1,937 s each on 16 vCPUs (AMD EPYC, Intel Xeon).", "search for the precursor's reaction in the layer with the learned potential PET-MAD and D3(BJ), 6 runs (138 to 159 atoms): 2,549 to 4,218 s each on 16 vCPUs (AMD EPYC, Intel Xeon).", "r²SCAN+rVV10 relaxation of a molecule in the DFT code, with the learned potential PET-MAD choosing the steps, 3 runs (2 to 23 atoms): 15 to 104 s each on 8 vCPUs (AMD EPYC).", "r²SCAN+rVV10 single point of a molecule in the DFT code, with a search for lower electronic states, 3 runs (2 to 23 atoms): 16 to 97 s each on 8 vCPUs (AMD EPYC).", "r²SCAN+rVV10 relaxation, with the learned potential PET-MAD choosing the steps, 25 runs (115 to 159 atoms): 40 to 719 s each on 16 vCPUs (AMD EPYC, Intel Xeon).", "anneals by molecular dynamics, and relaxations with a learned potential, and not DFT, 8 runs (138 to 159 atoms): 39 to 120 s each on one shared H100.", "r²SCAN+rVV10 single point, with a search for lower electronic states, 18 runs (115 to 159 atoms): 80 to 433 s each on 16 vCPUs (AMD EPYC, Intel Xeon).", "r²SCAN+rVV10 held relaxation, with the learned potential PET-MAD choosing the steps (159 atoms): 274 s on 16 vCPUs (AMD EPYC).", "r²SCAN+rVV10 search for a saddle in the DFT code, with the learned potential PET-MAD choosing the steps, 6 runs (138 to 159 atoms): 160 to 886 s each on 16 vCPUs (AMD EPYC, Intel Xeon).", "rev-vdW-DF2 single point, with a search for lower electronic states, 2 runs (132 to 153 atoms): 34 to 58 s each on 16 vCPUs (AMD EPYC).", "optB88-vdW single point, with a search for lower electronic states, 2 runs (132 to 153 atoms): 42 to 59 s each on 16 vCPUs (AMD EPYC).", "HSE06-D3(BJ) single point, with a search for lower electronic states, 2 runs (132 to 153 atoms): 333 to 507 s each on 16 vCPUs (Intel Xeon).", "rev-vdW-DF2 single point of a molecule in the DFT code, with a search for lower electronic states, 3 runs (2 to 23 atoms): 15 to 100 s each on 8 vCPUs (AMD EPYC, Intel Xeon).", "optB88-vdW single point of a molecule in the DFT code, with a search for lower electronic states, 3 runs (2 to 23 atoms): 11 to 101 s each on 8 vCPUs (AMD EPYC, Intel Xeon).", "HSE06-D3(BJ) single point of a molecule in the DFT code, with a search for lower electronic states (6 atoms): 16 s on one H200.", "HSE06-D3(BJ) single point of a molecule in the DFT code, with a search for lower electronic states (2 atoms): 14 s on 8 vCPUs (AMD EPYC).", "HSE06-D3(BJ) single point of a molecule in the DFT code, with a search for lower electronic states, 2 runs (23 atoms): 37 to 97 s each on 16 vCPUs (AMD EPYC, Intel Xeon).", "rev-vdW-DF2 single points on 9 structures in the DFT code, with a search for lower electronic states (159 atoms): 689 s on 16 vCPUs (AMD EPYC).", "optB88-vdW single points on 9 structures in the DFT code, with a search for lower electronic states (159 atoms): 908 s on 16 vCPUs (AMD EPYC).", "HSE06-D3(BJ) single points on 9 structures in the DFT code, with a search for lower electronic states (159 atoms): 3,892 s on 16 vCPUs (Intel Xeon).", "r²SCAN+rVV10 force constants by finite differences in the DFT code, 6 runs (132 to 159 atoms): 100 to 985 s each on 16 vCPUs (AMD EPYC, Intel Xeon).", "r²SCAN+rVV10 force constants by finite differences in the DFT code (6 atoms): 446 s on 8 vCPUs (AMD EPYC).", "r²SCAN+rVV10 relaxation of a molecule in the DFT code, with the learned potential PET-MAD choosing the steps (23 atoms): 46 s on 16 vCPUs (AMD EPYC).", "r²SCAN+rVV10 single point of a molecule in the DFT code, with a search for lower electronic states (23 atoms): 59 s on 16 vCPUs (AMD EPYC).", "rev-vdW-DF2 single point of a molecule in the DFT code, with a search for lower electronic states (23 atoms): 43 s on 16 vCPUs (AMD EPYC).", "optB88-vdW single point of a molecule in the DFT code, with a search for lower electronic states (23 atoms): 71 s on 16 vCPUs (Intel Xeon).", "rev-vdW-DF2 single points on 7 structures in the DFT code, with a search for lower electronic states (138 atoms): 556 s on 16 vCPUs (AMD EPYC).", "optB88-vdW single points on 7 structures in the DFT code, with a search for lower electronic states (138 atoms): 468 s on 16 vCPUs (AMD EPYC).", "HSE06-D3(BJ) single points on 7 structures in the DFT code, with a search for lower electronic states (138 atoms): 1,819 s on 16 vCPUs (AMD EPYC)."]}